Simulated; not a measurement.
{"formula": "CaGe(PO4)2", "space_group": "C2/c", "property": "Raman spectrum", "method": {"name": "harmonic modes at Γ, from force constants, Born charges and Raman tensors by perturbation theory in r²SCAN, with Placzek's formula for a powder's areas at 532 nm and 300 K, off resonance", "program": "The DFT code, with our own scripts for the modes, their symmetries and their areas", "known_error": "In our tests on 40 insulators, half of 110 measured Raman lines were met within 1.4%, and nine in ten within 7%; the line of largest area was the one that is measured strongest in 8 of 10 crystals (whose spectra we took from memory), and no efficiency was set against a measured one."}, "notes": ["Strongest means of largest area. Widths aren't calculated, and a narrow line may stand taller.", "Only a few kinds of bond are examined in naming a mode's motion, so it may also stretch others.", "The remaining notes are on the crystal's structure and ground state.", "The gap in r²SCAN is typically 20 to 30% too narrow, by our tests."], "values": {"lines_allowed_by_symmetry": 33, "strongest_line_cm-1": 402, "strongest_line_percent_of_area": 34, "strongest_line_efficiency_1e-9_per_cm_per_sr": 73, "total_efficiency_1e-9_per_cm_per_sr": 210, "lines": [{"frequency_cm-1": 99, "symmetry": "Ag", "area_percent_of_strongest": 6, "kinetic_energy_and_motion": "Ca 53%, O 43%"}, {"frequency_cm-1": 132, "symmetry": "Bg", "area_percent_of_strongest": 1, "kinetic_energy_and_motion": "O 76%, P 21%; shifts PO₄ groups"}, {"frequency_cm-1": 159, "symmetry": "Bg", "area_percent_of_strongest": "<1", "kinetic_energy_and_motion": "O 75%, Ca 19%; turns PO₄ groups"}, {"frequency_cm-1": 178, "symmetry": "Ag", "area_percent_of_strongest": 13, "kinetic_energy_and_motion": "O 62%, Ca 28%"}, {"frequency_cm-1": 191, "symmetry": "Bg", "area_percent_of_strongest": "<1", "kinetic_energy_and_motion": "Ca 78%, O 21%"}, {"frequency_cm-1": 197, "symmetry": "Ag", "area_percent_of_strongest": 8, "kinetic_energy_and_motion": "O 65%, P 18%, Ca 17%"}, {"frequency_cm-1": 214, "symmetry": "Bg", "area_percent_of_strongest": "<1", "kinetic_energy_and_motion": "Ca 83%"}, {"frequency_cm-1": 219, "symmetry": "Ag", "area_percent_of_strongest": 14, "kinetic_energy_and_motion": "O 78%, P 21%; shifts PO₄ groups"}, {"frequency_cm-1": 243, "symmetry": "Bg", "area_percent_of_strongest": 5, "kinetic_energy_and_motion": "O 67%, P 25%; shifts PO₄ groups"}, {"frequency_cm-1": 269, "symmetry": "Ag", "area_percent_of_strongest": 1, "kinetic_energy_and_motion": "O 78%, P 22%; shifts PO₄ groups"}, {"frequency_cm-1": 286, "symmetry": "Bg", "area_percent_of_strongest": "<1", "kinetic_energy_and_motion": "O 79%, P 18%"}, {"frequency_cm-1": 292, "symmetry": "Ag", "area_percent_of_strongest": "<1", "kinetic_energy_and_motion": "O 99%; turns PO₄ groups"}, {"frequency_cm-1": 321, "symmetry": "Bg", "area_percent_of_strongest": 2, "kinetic_energy_and_motion": "O 88%; turns PO₄ groups"}, {"frequency_cm-1": 341, "symmetry": "Bg", "area_percent_of_strongest": "<1", "kinetic_energy_and_motion": "O 85%"}, {"frequency_cm-1": 402, "symmetry": "Ag", "area_percent_of_strongest": 100, "kinetic_energy_and_motion": "O 81%, P 19%"}, {"frequency_cm-1": 436, "symmetry": "Ag", "area_percent_of_strongest": 3, "kinetic_energy_and_motion": "O 95%; bends PO₄ groups"}, {"frequency_cm-1": 440, "symmetry": "Bg", "area_percent_of_strongest": "<1", "kinetic_energy_and_motion": "O 92%; bends PO₄ groups"}, {"frequency_cm-1": 468, "symmetry": "Ag", "area_percent_of_strongest": 30, "kinetic_energy_and_motion": "O 97%; bends PO₄ groups"}, {"frequency_cm-1": 502, "symmetry": "Bg", "area_percent_of_strongest": 3, "kinetic_energy_and_motion": "O 99%; bends PO₄ groups"}, {"frequency_cm-1": 546, "symmetry": "Ag", "area_percent_of_strongest": 26, "kinetic_energy_and_motion": "O 70%, P 30%; bends PO₄ groups"}, {"frequency_cm-1": 565, "symmetry": "Bg", "area_percent_of_strongest": "<1", "kinetic_energy_and_motion": "O 71%, P 28%; bends PO₄ groups"}, {"frequency_cm-1": 570, "symmetry": "Ag", "area_percent_of_strongest": "<1", "kinetic_energy_and_motion": "O 71%, P 29%; bends PO₄ groups"}, {"frequency_cm-1": 582, "symmetry": "Bg", "area_percent_of_strongest": "<1", "kinetic_energy_and_motion": "O 78%, P 21%; bends PO₄ groups"}, {"frequency_cm-1": 651, "symmetry": "Bg", "area_percent_of_strongest": "<1", "kinetic_energy_and_motion": "O 68%, P 31%; bends PO₄ groups"}, {"frequency_cm-1": 675, "symmetry": "Ag", "area_percent_of_strongest": 2, "kinetic_energy_and_motion": "O 82%, P 18%; bends PO₄ groups"}, {"frequency_cm-1": 918, "symmetry": "Bg", "area_percent_of_strongest": 7, "kinetic_energy_and_motion": "O 62%, P 38%; stretches P–O antisymmetrically"}, {"frequency_cm-1": 924, "symmetry": "Ag", "area_percent_of_strongest": "<1", "kinetic_energy_and_motion": "O 60%, P 40%; stretches P–O antisymmetrically"}, {"frequency_cm-1": 963, "symmetry": "Ag", "area_percent_of_strongest": 9, "kinetic_energy_and_motion": "O 74%, P 26%; stretches P–O"}, {"frequency_cm-1": 988, "symmetry": "Bg", "area_percent_of_strongest": "<1", "kinetic_energy_and_motion": "O 97%; stretches P–O symmetrically"}, {"frequency_cm-1": 1055, "symmetry": "Ag", "area_percent_of_strongest": 17, "kinetic_energy_and_motion": "O 90%; stretches P–O"}, {"frequency_cm-1": 1168, "symmetry": "Bg", "area_percent_of_strongest": 4, "kinetic_energy_and_motion": "O 65%, P 35%; stretches P–O antisymmetrically"}, {"frequency_cm-1": 1178, "symmetry": "Bg", "area_percent_of_strongest": "<1", "kinetic_energy_and_motion": "O 63%, P 37%; stretches P–O antisymmetrically"}, {"frequency_cm-1": 1217, "symmetry": "Ag", "area_percent_of_strongest": 35, "kinetic_energy_and_motion": "O 57%, P 43%; stretches P–O antisymmetrically"}], "optical_modes_by_where_symmetry_allows_them": {"Raman": "16Ag + 17Bg", "infrared": "18Au + 18Bu"}, "mean_electronic_permittivity": 2.86}, "structure": {"cell": {"a": 15.698, "b": 5.082, "c": 7.781, "beta": 116.88}, "sites": [["Ca", "4e", 0, 0.6701, 0.25], ["Ge", "4c", 0.25, 0.25, 0], ["P", "8f", 0.1423, 0.2364, 0.256], ["O", "8f", 0.0444, 0.2777, 0.0925], ["O", "8f", 0.1432, 0.0296, 0.8577], ["O", "8f", 0.1611, 0.4659, 0.4027], ["O", "8f", 0.2258, 0.2289, 0.2067]], "relaxed_in": "r²SCAN", "starting_structure": "a measured one from the Crystallography Open Database"}, "ground_state": {"method": "r²SCAN", "program": "dft", "energy_above_hull_meV_per_atom": 0, "magnetic_order": "none"}, "notes_on_the_results": {"notes": ["In the vibration at 402 cm⁻¹, with the largest move of an atom taken as 0.1 Å, the first-order changes of length include 0.00 to +0.02 Å for P–O (1.50 to 1.56 Å long, and changing most at 1.52), +0.04 to +0.05 Å for Ge–O (1.82 to 1.91 Å long) and −0.07 to +0.02 Å for Ca–O (2.45 to 2.60 Å long, and changing most at 2.45).", "For the three strongest lines, the sites with at least 15% of the kinetic energy are: O3 (33%), O2 (23%), P (19%) and O1 (18%) in the Ag line at 402 cm⁻¹; P (43%) and O1 (41%) in the Ag line at 1217 cm⁻¹; O4 (34%), O2 (33%) and O3 (23%) in the Ag line at 468 cm⁻¹. An element's sites are numbered in the structure's order.", "A separate calculation of its harmonic spectrum, by frozen waves, found no imaginary mode at its own wavevectors."]}, "run_times": {"this_property": ["r²SCAN DFPT Γ-point phonons, permittivity and Born charges with their ground state (24 atoms, 36 k-points, further k-points of its own for the field's response): 52 s on 16 vCPUs (AMD EPYC).", "r²SCAN DFPT Raman tensors and χ⁽²⁾ with their ground state (24 atoms, 18 k-points, 75-point k-mesh for the density and further k-points of its own for the field's response): 64 s on 16 vCPUs (AMD EPYC).", "Together these used 31 vCPU-minutes."]}}